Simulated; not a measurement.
{"formula": "C6H8CdClO3P", "space_group": "C2/c", "property": "effective masses", "method": {"name": "r²SCAN+rVV10 without spin–orbit coupling or phonons, as the bare bands' conductivity masses, averaged over each edge's carriers at 300 K", "program": "The DFT code and BoltzTraP2 26.3.1", "known_error": "We have no test on bands as narrow as its holes', whose masses depend strongly on the functional, and whose real carriers often hop as small polarons, while in our tests the electrons' masses of 12 semiconductors were 8% off HSE06's."}, "notes": ["The layers lie in the bc plane.", "A carrier's mass is the harmonic mean over directions.", "The distance to the next band is the least at one k-point, among the states within 0.1 eV of the edge.", "Values are capped at 50 mₑ. A heavier mass is only rough, and the interpolation's noise can make it far too light.", "Coordinates of k are in the reciprocal axes of the conventional cell.", "The remaining notes are on the crystal's structure and ground state.", "The gap in r²SCAN+rVV10 is typically 20 to 30% too narrow, by our tests."], "structure": {"cell": {"a": 24.742, "b": 5.821, "c": 13.741, "beta": 120.34}, "sites": [["Cd", "4a", 0, 0, 0], ["Cd", "4e", 0, 0.2323, 0.25], ["H", "8f", 0.058, 0.4333, 0.998], ["H", "8f", 0.061, 0.3933, 0.1125], ["H", "8f", 0.076, 0.2447, 0.8644], ["H", "8f", 0.1644, 0.0693, 0.2491], ["H", "8f", 0.1606, 0.212, 0.0665], ["H", "8f", 0.1705, 0.3935, 0.3804], ["H", "8f", 0.2146, 0.1193, 0.5413], ["H", "8f", 0.2204, 0.4446, 0.6711], ["C", "8f", 0.1605, 0.2672, 0.8102], ["C", "8f", 0.1911, 0.0804, 0.7956], ["C", "8f", 0.1945, 0.4622, 0.8689], ["C", "8f", 0.2108, 0.2183, 0.1005], ["C", "8f", 0.2413, 0.0311, 0.0867], ["C", "8f", 0.2444, 0.4113, 0.1598], ["P", "8f", 0.0793, 0.2606, 0.7653], ["O", "8f", 0.0481, 0.0447, 0.6959], ["O", "8f", 0.0488, 0.4864, 0.708], ["O", "8f", 0.0621, 0.312, 0.0501], ["Cl", "8f", 0.0825, 0.2163, 0.4635]], "relaxed_in": "r²SCAN+rVV10", "starting_structure": "a measured one from the Crystallography Open Database"}, "values": {"electron_mass_mₑ": 2.0, "electron_masses_by_direction_mₑ": {"along b": 1.5, "at 17° from c": 1.8, "at 17° from the normal to the bc plane": 3.9}, "electron_mass_within_layers_mₑ": 1.7, "electron_density_of_states_mass_mₑ": 2.9, "effective_density_of_conduction_states_at_300_K_per_cm3": 1.2e+20, "conduction_bottom_at": "near k = (0.53, 0, −0.16)", "distance_to_the_next_conduction_band_eV": 0.0, "hole_mass_mₑ": 9.2, "hole_masses_by_direction_mₑ": {"along b": 3.6, "at 2° from c": 24, "at 2° from the normal to the bc plane": "over 50"}, "hole_mass_within_layers_mₑ": 6.2, "hole_density_of_states_mass_mₑ": 10, "effective_density_of_valence_states_at_300_K_per_cm3": 8e+20, "valence_top_at": "zone-boundary point k = (0.5, 0.5, −0.5)", "distance_to_the_next_valence_band_eV": 0.0}, "ground_state": {"method": "r²SCAN+rVV10", "program": "dft", "energy_above_hull_meV_per_atom": 132, "magnetic_order": "none"}, "notes_on_the_results": {"notes": ["Holes, whose edge lies at the zone-boundary point k = (0.5, 0.5, −0.5): 3.59 mₑ along b, 24.3 at 2° from c and 170 at 2° from the normal to the bc plane, with a harmonic mean of 9.22. Within the layers the mass runs from 3.59 mₑ along b to 24.3 along c, with a harmonic mean of 6.25. Their density-of-states mass, with all bands and valleys, is 10.1 mₑ. At the edge's own wavevector, the next band lies 0.02 eV lower. Among the states within 0.1 eV of the edge, that vertical distance falls to zero."]}, "run_times": {"this_property": ["r²SCAN+rVV10 single point with band energies, 7 runs (80 atoms, 16 k-points): from 10 s (bands at 1 k-point) to 2.1 min (bands at 320 k-points) on 16 vCPUs, summing to 7.0 min.", "BoltzTraP2, band interpolation and Boltzmann transport (80 atoms, 10 bands, 480 irreducible k-points): 15 s on 4 vCPUs (AMD EPYC).", "Together these used 1.9 vCPU-hours."]}}